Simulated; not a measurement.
{"formula": "Ba2B6O9(OH)4", "space_group": "P2_1", "property": "relaxed structure and ground state", "method": {"name": "BLYP", "program": "dft", "in_general": "The crystal is relaxed with density functional theory in a plane-wave PAW code, using BLYP, a GGA functional, with spin. DFT starts from a learned potential's guess (PET-MAD or PET-OMat) where that lies near the starting structure, and from the starting structure too where the guess goes far. A few collinear magnetic orders are tried wherever a moment survives, and the relaxation keeps the starting symmetry unless such an order lowers it. All this is at 0 K, for perfectly ordered crystals, without zero-point energy, spin–orbit coupling, a Hubbard U or long-range dispersion forces."}, "values": {"volume_Å3_per_atom": 10.7, "density_g_per_cm3": 3.42, "formation_energy_eV_per_atom": -2.322, "band_gap_eV": 5.15, "least_direct_gap_eV": 5.15, "magnetic_order": "none"}, "structure": {"cell": {"a": 7.049, "b": 8.87, "c": 8.715, "beta": 101.01}, "sites": [["Ba", "2a", 0.1955, 0, 0.2825], ["Ba", "2a", 0.2431, 0.1457, 0.7654], ["H", "2a", 0.1735, 0.8062, 0.6047], ["H", "2a", 0.3274, 0.5471, 0.7416], ["H", "2a", 0.3846, 0.8483, -0.0004], ["H", "2a", 0.4352, 0.2724, 0.2135], ["B", "2a", 0.0748, 0.3609, 0.0614], ["B", "2a", 0.1009, 0.3677, 0.3673], ["B", "2a", 0.1369, 0.6404, 0.0492], ["B", "2a", 0.3598, 0.5678, 0.4131], ["B", "2a", 0.3635, 0.4693, 0.9664], ["B", "2a", 0.4531, 0.292, 0.4533], ["O", "2a", 0.0096, 0.5213, 0.0385], ["O", "2a", 0.0472, 0.3001, 0.2099], ["O", "2a", 0.0609, 0.7804, 0.0723], ["O", "2a", 0.077, 0.881, 0.5614], ["O", "2a", 0.1699, 0.5286, 0.3656], ["O", "2a", 0.249, 0.2715, 0.4665], ["O", "2a", 0.2719, 0.4666, 0.7957], ["O", "2a", 0.2773, 0.345, 0.0395], ["O", "2a", 0.3263, 0.6204, 0.0359], ["O", "2a", 0.4152, 0.7191, 0.4118], ["O", "2a", 0.4233, 0.9542, 0.0089], ["O", "2a", 0.4994, 0.7209, 0.69], ["O", "2a", 0.4985, 0.9587, 0.5436]], "relaxed_in": "BLYP", "starting_structure": "a measured one from the Crystallography Open Database", "before_relaxation": {"space_group": "P2_1", "cell": {"a": 6.828, "b": 8.706, "c": 8.441, "beta": 100.61}, "sites": [["Ba", "2a", 0.1963, 0, 0.2814], ["Ba", "2a", 0.2455, 0.1389, 0.7632], ["H", "2a", 0.159, 0.8218, 0.624], ["H", "2a", 0.297, 0.5288, 0.727], ["H", "2a", 0.3889, 0.854, 0.0228], ["H", "2a", 0.462, 0.2608, 0.221], ["B", "2a", 0.0717, 0.3537, 0.0576], ["B", "2a", 0.0959, 0.362, 0.3684], ["B", "2a", 0.1409, 0.6327, 0.0528], ["B", "2a", 0.3545, 0.5709, 0.4089], ["B", "2a", 0.3665, 0.4606, 0.962], ["B", "2a", 0.4591, 0.2935, 0.4518], ["O", "2a", 0.0081, 0.5165, 0.034], ["O", "2a", 0.0356, 0.294, 0.2084], ["O", "2a", 0.0648, 0.7745, 0.0808], ["O", "2a", 0.0788, 0.8725, 0.5539], ["O", "2a", 0.1614, 0.5272, 0.3617], ["O", "2a", 0.2514, 0.2695, 0.4657], ["O", "2a", 0.2666, 0.463, 0.7915], ["O", "2a", 0.2794, 0.3351, 0.0388], ["O", "2a", 0.3353, 0.6125, 0.0419], ["O", "2a", 0.4078, 0.7248, 0.4072], ["O", "2a", 0.4179, 0.9449, 0.0167], ["O", "2a", 0.4869, 0.7213, 0.6898], ["O", "2a", 0.4963, 0.963, 0.5476]]}}, "measured": ["Measured at an unlisted temperature: a = 6.828 Å, b = 8.706 Å, c = 8.441 Å and β = 100.61° (Wang et al., Inorganic Chemistry, 2012; COD 4328246). The relaxed volume is 8.4% larger. In the measured cell, the relaxed fractional coordinates put every atom but H within 0.11 Å of its measured place, and every H within 0.27 Å. A measured place of H is often rough, above all where it was found with X-rays, which hardly see H and put it too near the atom that it is bonded to."], "notes_on_the_results": {"notes": ["Relaxed Ba₂B₆O₉(OH)₄: space group P2_1, 50 atoms in the primitive cell, 10.70 Å³ per atom, 3.42 g/cm³", "Neighbours: Ba1 has 10 O at 2.72 to 3.25 Å [1 more O at 3.83 Å]. Ba2 has 11 O at 2.82 to 3.33 Å [1 more O at 3.71 Å]. H1 has 1 O at 0.97 Å, and faces 1 O at 2.40 Å (O–H···O 153°). H2 and H3 have 1 O at 0.98 Å, and face 1 O at 2.06 to 2.10 Å (O–H···O 163 to 167°). H4 has 1 O at 0.99 Å, and faces 1 O at 1.82 Å (O–H···O 169°). B1, B2, B5 and B6 have 4 O at 1.45 to 1.54 Å. B3 and B4 have 3 O at 1.37 to 1.40 Å. O1, O3, O6 and O10 have 2 B at 1.38 to 1.54 Å (118 to 123° apart) and 2 Ba at 2.72 to 3.17 Å. O2, O5, O8 and O9 have 2 B at 1.37 to 1.51 Å (113 to 129° apart) and 1 Ba at 2.89 to 3.20 Å. O4 and O11 have 1 H at 0.97 to 0.98 Å, 1 B at 1.48 to 1.51 Å and 2 Ba at 2.82 to 3.15 Å. O7 has 1 H at 0.98 Å, 1 B at 1.50 Å and 2 Ba at 2.86 and 3.25 Å. O12 has 1 H at 0.99 Å, 1 B at 1.49 Å and 1 Ba at 2.89 Å. O13 has 2 B at 1.39 and 1.52 Å (122° apart) and 2 Ba at 2.83 and 3.33 Å. The shortest Ba–B distance is 3.34 Å.", "DFT ends in this structure both from the starting structure and from a learned potential's guess.", "Formation energy: −2.322 eV per atom, from bcc Ba (space group Im-3m), H₂ molecules, α-rhombohedral B (space group R-3m) and O₂ molecules.", "Magnetism: no moments survive from a start with parallel spins.", "Band gap (BLYP): 5.15 eV, direct, at Γ."]}, "run_times": {"this_calculation": ["The learned potential PET-MAD, first guess at the structure, which DFT may not use (50 atoms): 26 s on 4 vCPUs (AMD EPYC).", "BLYP single point, 3 runs (50 atoms): from 16 s (24 k-points, spin-polarised) to 35 s (72 k-points) on 16 vCPUs, summing to 73 s.", "BLYP relaxation, 2 runs (50 atoms): 11 s (12 k-points, 8 steps) and 20 s (24 k-points, 10 steps) on 16 vCPUs (AMD EPYC).", "BLYP single point with band energies, 2 runs (50 atoms, 24 k-points): 12 s (bands at 5 k-points) and 21 s (bands at 52 k-points) on 16 vCPUs (AMD EPYC).", "Together these used 38 vCPU-minutes."]}}